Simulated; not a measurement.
{"formula": "LiCa2CoH6", "space_group": "Fm-3m", "property": "effective masses", "method": {"name": "r²SCAN without spin–orbit coupling or phonons, as the bare bands' conductivity masses, averaged over each edge's carriers at 300 K", "program": "The DFT code and BoltzTraP2 26.3.1"}, "notes": ["The distance to the next band is the least at one k-point, among the states within 0.1 eV of the edge.", "The masses are averaged over magnetic domains.", "The moments are held in their order, which a real crystal may have lost at 300 K. Another order, even of nearly the same energy, can halve or double a heavy mass.", "The magnetic cell is 4 times as large as the crystal's primitive cell. That folds the bands, so the next band can be the same one, brought from another wavevector.", "The remaining notes are on the crystal's structure and ground state.", "r²SCAN can choose the wrong magnetic order, or give one to a crystal that really has none."], "caution": "Some of these results are doubtful; see the notes after them.", "structure": {"cell": {"a": 7.151}, "sites": [["Li", "4a", 0, 0, 0], ["Ca", "8c", 0.25, 0.25, 0.25], ["Co", "4b", 0.5, 0.5, 0.5], ["H", "24e", 0.2607, 0, 0]], "relaxed_in": "r²SCAN", "starting_structure": "a calculated one from the Open Quantum Materials Database"}, "values": {"electron_mass_mₑ": 5.1, "electron_density_of_states_mass_mₑ": 9.0, "effective_density_of_conduction_states_at_300_K_per_cm3": 6.8e+20, "distance_to_the_next_conduction_band_of_its_spin_eV": 0.0, "hole_mass_mₑ": 0.7, "hole_density_of_states_mass_mₑ": 1.1, "effective_density_of_valence_states_at_300_K_per_cm3": 2.7e+19, "distance_to_the_next_valence_band_of_its_spin_eV": 0.05}, "ground_state": {"method": "r²SCAN", "program": "dft", "energy_above_hull_meV_per_atom": 0, "magnetic_order": "antiferromagnetic"}, "notes_on_the_results": {"notes": ["The remaining notes are on the crystal's structure and ground state.", "Without a U, the gap in r²SCAN of a compound with moments on an open d shell can be several times too narrow."], "on_the_method": {"known_error": "We have no test on magnets or on bands as narrow as its electrons', whose masses depend strongly on the functional, and whose real carriers often hop as small polarons."}}, "run_times": {"this_property": ["r²SCAN single point with band energies, 6 runs (40 atoms, 128 k-points, spin-polarised): from 25 s (bands at 20 k-points) to 3.0 min (bands at 320 k-points) on 16 vCPUs (Intel Xeon), summing to 10 min.", "BoltzTraP2, band interpolation and Boltzmann transport (40 atoms, 20 bands, 461 irreducible k-points): 13 s on 4 vCPUs (Intel Xeon).", "Together these used 2.7 vCPU-hours."]}}